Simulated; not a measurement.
{"formula": "Ba4NpSe6", "space_group": "R-3c", "property": "relaxed structure and formation energy", "method": {"name": "r²SCAN+rVV10", "program": "dft", "known_error": "On compounds of Pa to Cm in our tests, with or without rVV10, it missed over 50 measured formation enthalpies by 0.07 to 0.08 eV per atom and 147 volumes by 2.2% on average."}, "notes": ["A learned potential took the relaxation's first steps, and DFT finished it. No distortion of lower symmetry was looked for, except any that an order of spins or orbitals brings, so the crystal may be unstable against one.", "The values with spin–orbit coupling rest on a further run, with no atom moved and the spins started along c. All the others leave it out. With Pa to Cm we haven't tested the coupling's effect on the formation energy against measurement, and it can differ much between functionals and between programs.", "The hull is built from a list of measured and predicted phases of these elements, in the same method. Most of those were relaxed by a learned potential and then loosely by DFT, which in a few left the potential's cell as it was.", "In our tests the cohesive energies of Th to Cm missed by up to 1 eV per atom.", "A label such as Ba1 counts that element's sites, in the structure's order.", "The formation energy is relative to bcc Ba, α-Np and trigonal Se.", "Our list of phases has no other structure of this formula, so none was compared.", "A partly filled 5f shell has several states in r²SCAN, and a calculation can end in one that is up to 0.1 eV per atom above the lowest, with another gap and another ranking of the magnetic orders.", "The moments on neptunium are the spins alone, without the orbital moment, which opposes the spin and is usually as large or larger. The real moments on neptunium, and their order, may be quite different, or they may vanish.", "Neptunium has no stable isotope, so this crystal is radioactive.", "r²SCAN+rVV10 can choose the wrong magnetic order, or give one to a crystal that really has none."], "caution": "Some of these results are doubtful; see the notes after them.", "values": {"formation_energy_eV_per_atom": -2.209, "energy_above_hull_meV_per_atom": 0, "cohesive_energy_eV_per_atom": 4.94, "band_gap_eV": 1.21, "gap_is_direct": false, "least_direct_gap_eV": 1.22, "density_g_per_cm3": 5.79, "volume_Å3_per_atom": 32.85, "magnetic_order": "ferromagnetic", "kind_of_order_is_decided_in_this_method": false, "net_moment_μB_per_formula_unit": 3.0, "formation_energy_with_spin_orbit_eV_per_atom": -2.208, "band_gap_with_spin_orbit_eV": 1.15, "dimensions_of_bonding": 3, "is_polar": false, "nearest_neighbours_Å": {"Np–Se": 2.83, "Ba–Se": 3.24}, "neighbours": {"Ba1": "6 Se at 3.24 Å [distorted BaSe₆ trigonal prism]", "Ba2": "8 Se at 3.36 to 3.53 Å", "Np": "6 Se at 2.83 Å [NpSe₆ octahedron]", "Se": "1 Np at 2.83 Å and 5 Ba at 3.24 to 3.53 Å"}, "shortest_distances_of_other_pairs_Å": {"Ba–Np": 3.92}, "lowest_mixture_of_other_formulas": [{"formula": "BaSe", "space_group": "Fm-3m", "share_of_atoms": 0.545, "formation_energy_eV_per_atom": -2.395, "structure_is_from": "the Materials Project"}, {"formula": "BaNpSe3", "space_group": "Pnma", "share_of_atoms": 0.455, "formation_energy_eV_per_atom": -1.957, "structure_is_from": "Alexandria"}], "energy_above_that_mixture_meV_per_atom": -13}, "structure": {"cell": {"a": 12.631, "c": 15.693}, "sites": [["Ba", "6a", 0, 0, 0.25], ["Ba", "18e", 0.3745, 0, 0.25], ["Np", "6b", 0, 0, 0], ["Se", "36f", 0.0288, 0.1949, 0.3954]], "relaxed_in": "r²SCAN+rVV10", "before_relaxation": {"source": "a guess, made by putting other elements into another crystal's structure, and relaxing or resizing it with learned potentials", "space_group": "R-3c", "cell": {"a": 12.732, "c": 15.769}, "sites": [["Ba", "6a", 0, 0, 0.25], ["Ba", "18e", 0.3736, 0, 0.25], ["Np", "6b", 0, 0, 0], ["Se", "36f", 0.0299, 0.1945, 0.3955]]}}, "notes_on_the_results": {"notes": ["Another state ties with parallel spins, which are shown by convention.", "Through its 6 Se, Ba1 shares faces with 2 Np, edges with 9 Ba, and corners with 6 Ba (Ba–Se–Ba 164°). Through its 8 Se, Ba2 shares faces with 4 Ba and 2 Np, edges with 7 Ba, and corners with 6 Ba and 2 Np. Through its 6 Se, Np shares faces with 8 Ba, and corners with 6 Ba.", "The relaxed crystal is itself among the listed phases, one built by analogy with a form of Ba₄USe₆.", "The magnetic order is undecided, since the lowest states are too close to rank with confidence.", "The gap depends on the order: in r²SCAN+rVV10 and on the same k-points, another state, with opposed spins and no net moment, has a gap that is 0.19 eV wider.", "The band gap is indirect, from Γ to the zone-boundary point k = (0, 0.5, 1). Both edges of the gap belong to the majority spin. The least direct gap within one spin lies at Γ. r²SCAN puts the filled 5f levels of neptunium too high and the empty ones too low, so the real gap may be much wider than r²SCAN's. Here k is in the reciprocal axes of the conventional cell."]}, "run_times": {"relaxation_and_ground_state": ["The learned potential PET-OMat, first guess at the structure, which DFT may not use (22 atoms): 8 s on 4 vCPUs (Intel Xeon).", "r²SCAN+rVV10 single point, 9 runs (spin-polarised): from 91 s (22 atoms, 3×3×3 k-mesh, light settings) to 10 min (44 atoms, 40 k-points) on 16 vCPUs, summing to 36 min.", "r²SCAN+rVV10 single point (22 atoms, 16 k-points, spin-polarised, light settings): 4.4 min on 4 vCPUs (Intel Xeon).", "r²SCAN+rVV10 relaxation (22 atoms, 3×3×3 k-mesh, spin-polarised, 4 steps): 2.9 min on 16 vCPUs (AMD EPYC).", "r²SCAN+rVV10 single point with band energies, 3 runs (22 atoms, spin-polarised): from 2.5 min (3×3×3 k-mesh, bands at 11 k-points) to 4.0 min (80 k-points, bands at 28 k-points) on 16 vCPUs (Intel Xeon), summing to 10 min.", "r²SCAN+rVV10+SOC single point with band energies (22 atoms, 3×3×3 k-mesh, bands at 11 k-points): 15 min on 16 vCPUs (Intel Xeon).", "Together these used 18 vCPU-hours."]}}